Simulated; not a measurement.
{"formula": "Cu3(PO4)2", "space_group": "P-1", "property": "refractive index and optical absorption", "method": {"name": "r²SCAN by independent particles, moved to HSE06's gap, without excitons, local fields, phonons or spin–orbit coupling", "program": "dft", "known_error": "We have no test on magnets, and in our tests on 54 other crystals with direct gaps over 1.2 eV, it missed the refractive index measured below the gap by 3% on average."}, "notes": ["The onsets share the error of HSE06's gap. In our tests on nine magnetic oxides of copper, HSE06's gap was always wider than the measured one, by 1.4 eV on average.", "The remaining notes are on the crystal's structure and ground state.", "r²SCAN can choose the wrong magnetic order, or give one to a crystal that really has none."], "caution": "Some of these results are doubtful; see the notes after them.", "values": {"refractive_index_at_long_wavelengths": 1.84, "electronic_permittivity": 3.4, "refractive_index_at_589_nm": 1.89, "refractive_index_at_589_nm_by_polarisation": {"at 43° from b": 1.78, "at 24° from c": 1.87, "at 44° from a": 2.02}, "birefringence_at_long_wavelengths": 0.194, "birefringence_at_589_nm": 0.236, "abbe_number": 22, "onset_of_direct_absorption_at_1_per_μm_eV": 3.82, "onset_above_band_gap_eV": 0.07, "onset_of_direct_absorption_at_10_per_μm_eV": 4.14, "direct_absorption_at_589_nm_per_μm": 0, "efficiency_of_an_ideal_solar_cell_0.5_μm_thick_by_direct_absorption_percent": 0.2}, "structure": {"cell": {"a": 4.843, "b": 5.362, "c": 6.175, "alpha": 72.96, "beta": 87.22, "gamma": 68.59}, "sites": [["Cu", "1a", 0, 0, 0], ["Cu", "2i", 0.2727, 0.2189, 0.3183], ["P", "2i", 0.359, 0.3443, 0.7802], ["O", "2i", 0.1542, 0.6393, 0.6572], ["O", "2i", 0.2275, 0.2242, 0.0064], ["O", "2i", 0.3318, 0.661, 0.1682], ["O", "2i", 0.3759, 0.1411, 0.6377]], "relaxed_in": "r²SCAN", "starting_structure": "a calculated one from the Materials Project"}, "ground_state": {"method": "r²SCAN", "program": "dft", "energy_above_hull_meV_per_atom": 0, "magnetic_order": "antiferromagnetic"}, "notes_on_the_results": {"notes": ["Every transition is moved up by 2.52 eV, which makes the least direct gap 3.80 eV, as in HSE06. The band gap in HSE06 is 3.76 eV, and without phonons nothing is absorbed between the two.", "The transition across r²SCAN's least direct gap is forbidden or nearly so: its Kane energy 2|p|²/m is under 0.01 eV. No transition at that point up to 3.0 eV higher has a mean Kane energy of 1 eV.", "Some polarisation reaches 1 per μm at 3.80 eV, and at 4.06 eV all of them do, a spread of 0.25 eV.", "Up to 11 eV, the mean ε₂, smoothed, has peaks of 3.1 at 4.7 eV, 0.97 at 7.6 eV and 0.92 at 8.8 eV.", "The shift exceeds the gap that it corrects, so the strength of the absorption near the edge is uncertain. Where that absorption is strong, the index is uncertain too, even at long wavelengths. In a magnet one shift for all transitions is crude, and those within an ion's own shell, which colour many such crystals, are missing. Local fields, which are strong in a molecule or a molecular ion, would lower the index most along its bonds, and can halve the birefringence.", "The remaining notes are on the crystal's structure and ground state.", "Without a U, the gap in r²SCAN of a compound with moments on an open d shell can be several times too narrow."]}, "run_times": {"this_property": ["HSE06 single point with band energies (26 atoms, 30 k-points, bands at 5 k-points, spin-polarised): 12 min on 16 vCPUs (AMD EPYC).", "r²SCAN single point with independent-particle optics, 2 runs (26 atoms, 168 k-points, spin-polarised): 85 s (1 k-point for the optics, 33 empty bands) and 18 min (67 empty bands) on 16 vCPUs.", "Together these used 8.4 vCPU-hours."]}}